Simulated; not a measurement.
{"formula": "Mo2NiRh9", "space_group": "P-1", "property": "Bader charges", "method": {"name": "r²SCAN, with Bader's analysis of the density", "program": "our DFT code", "known_error": "In our tests on over 100 crystals, our DFT code's and VASP's mean charges of an element differed by 0.01 e in the median, and by about 0.3 e at most, in perchlorates, where our DFT code's match a calculation with all the electrons."}, "notes": ["Sites are numbered by element in the order of the structure's list, and are given only where an element's atoms differ by 0.05 e or more.", "A Bader charge is not an oxidation state: in a salt it's usually smaller, and in an alloy it also counts how the atoms share the space.", "Our own script averages the atoms' charges, and gives any maximum of the density on a bond between two like atoms of a non-metal or metalloid to those atoms.", "Electrons between the atoms, as in an electride, count as an atom's unless the density has a maximum there."], "structure": {"cell": {"a": 4.669, "b": 5.99, "c": 6.583, "alpha": 111.33, "beta": 90.42, "gamma": 104.53}, "sites": [["Mo", "2i", 0.0902, 0.7691, 0.5931], ["Ni", "1a", 0, 0, 0], ["Rh", "1h", 0.5, 0.5, 0.5], ["Rh", "2i", 0.1614, 0.4916, 0.1709], ["Rh", "2i", 0.2466, 0.2531, 0.7473], ["Rh", "2i", 0.3266, 0.997, 0.3309], ["Rh", "2i", 0.4099, 0.7537, 0.9148]], "relaxed_in": "r²SCAN", "starting_structure": "a calculated one from the Alexandria database"}, "values": {"mean_charges_e": {"Mo": 0.97, "Ni": 0.04, "Rh": -0.22}, "charges_of_unlike_sites_e": {"Rh1": -0.29, "Rh2": -0.21, "Rh3": -0.21, "Rh4": -0.28, "Rh5": -0.15}, "mean_basin_volumes_Å3": {"Mo": 12.6, "Ni": 10.9, "Rh": 14.3}}, "ground_state": {"method": "r²SCAN", "program": "our DFT code", "energy_above_hull_meV_per_atom": 84, "magnetic_order": "none"}, "run_times": {"this_property": ["Our DFT code, r²SCAN single point with Bader charges (12 atoms, 576 k-points): 49 s on 16 vCPUs (Intel Xeon)."]}}